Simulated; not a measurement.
{"formula": "AgGaSe2", "space_group": "I-42d", "property": "core-level shift in X-ray photoemission", "of": {"line": "Se 3d", "reference": "2H-NbSe₂, in space group 194"}, "method": {"name": "r²SCAN without spin–orbit coupling, with a core electron taken out of one atom in a supercell of 64 atoms, and the valence electrons relaxed (ΔSCF). Our own script subtracts the reference crystal's result", "program": "VASP 6.6.1, with our DFT code and pydefect 0.10.1 for a charged supercell's images", "known_error": "In our tests on 31 lines of mostly covalent crystals with a gap and no oxygen or halogen, it missed the measured shifts by 0.3 eV on average, usually too high, and by about 0.9 in diamond, AlN and ZnS, while in ionic oxides most shifts were about 1 eV too high."}, "notes": ["The hole leaves the supercell charged. The screening part includes a correction of +0.23 eV for its periodic images, with the electrons' permittivity of 7.7 to 7.8 that our DFT code gives in r²SCAN.", "Counted from the valence band's top, as the known error's measurements of such crystals are too, a shift tells as much of that top as of the atom's charge. Counted from the Fermi level, as most spectra are, the line would lie higher by up to that top's real distance from the conduction band. The top is r²SCAN's, whose error differs between kinds of state, so a small shift between two crystals with unlike tops may be the functional's.", "A positive shift is a higher binding energy than the reference's. The initial-state part is from the level's depth in the ground state, and the screening part is positive where the hole is screened less well than in the reference. Satellites, vibrations and surfaces are left out.", "The level's depth is from the crystal's own cell, and the screening part from two runs of the supercell with the same settings, with the hole and without. There the hole's atom is a species of its own, and the others may have softer PAW files.", "The reference was calculated at its measured structure.", "The remaining notes are on the crystal's structure and ground state.", "r²SCAN puts Cu's and Ag's filled d levels too high, so such a compound's gap is typically 0.6 to 1.1 eV too narrow, and can close."], "structure": {"cell": {"a": 6.016, "c": 10.995}, "sites": [["Ag", "4a", 0, 0, 0], ["Ga", "4b", 0, 0, 0.5], ["Se", "8d", 0.2823, 0.25, 0.125]], "relaxed_in": "r²SCAN", "starting_structure": "a measured one from the Crystallography Open Database"}, "values": {"binding_energy_from_the_valence_band_top_eV": 53.83, "binding_energy_shift_eV": 0.73, "initial_state_part_eV": 0.15, "screening_part_eV": 0.58, "counted_from": "the valence band's top", "reference_counted_from": "the Fermi level"}, "ground_state": {"method": "r²SCAN", "program": "our DFT code", "energy_above_hull_meV_per_atom": 0, "magnetic_order": "none"}, "run_times": {"this_property": ["Our DFT code, r²SCAN DFPT permittivity and Born charges with their ground state (8 atoms, 200 k-points, further k-points of its own for the field's response): 35 s on 16 vCPUs (AMD EPYC).", "pydefect, image-charge correction: 2 s on 4 vCPUs (AMD EPYC).", "Its runs, timed or not, include those on its reference."]}}